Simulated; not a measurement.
{"formula": "Ag3BiCd2O6", "space_group": "C2/m", "property": "point defect", "of": {"defect": "Ce on Cd's site"}, "method": {"name": "r²SCAN supercell at one k-point, searched from several starting structures in PBEsol, corrected for its size, and set against HSE06's band edges", "program": "VASP 6.6.1, with our DFT code for the band edges and the permittivity, and pydefect 0.10.1 for the correction", "known_error": "Levels of a 4f shell weren't checked against measurement, but in r²SCAN Eu's lay 1.1 and 2.9 eV nearer the valence band, in two crystals, than an empirical model of spectra puts them; formation energies were 0.5 eV off for Schottky and Frenkel pairs, nearly all in halides, and a like calculation of neutral oxygen vacancies was 0.8 eV off; those tests had no host whose gap r²SCAN closes."}, "notes": ["Charges from +2 to 0 were calculated, in a supercell of 48 atoms whose images lie 9.5 Å apart. There, at one mean-value k-point, away from Γ, VASP relaxed eight defect structures with PBEsol, and then, with r²SCAN, the best at each charge that the defect held. A relaxation stops, often at its first step in the second functional, once it is predicted to gain under 4 meV more in the first or 8 meV in the second, and that gain is counted. One that runs out of steps may have up to 50 meV left. The size correction (after Kumagai and Oba) uses a static permittivity of 7.0 to 9.0 by axis, from our DFT code's perturbation theory with r²SCAN. That functional gives this crystal next to no gap, so the permittivity is a rough one, from a coarse k-mesh that avoids the points of high symmetry, and with the response to a field in HSE06.", "The values leave out spin–orbit coupling.", "The remaining notes are on the crystal's structure and ground state.", "r²SCAN puts Cu's and Ag's filled d levels too high, so such a compound's gap is typically 0.8 to 1.5 eV too narrow, and can close."], "caution": "Some of these results are doubtful; see the notes after them.", "structure": {"cell": {"a": 5.834, "b": 10.142, "c": 6.689, "beta": 107.87}, "sites": [["Ag", "2a", 0, 0, 0], ["Ag", "4g", 0, 0.3494, 0], ["Bi", "2d", 0, 0.5, 0.5], ["Cd", "4h", 0, 0.1669, 0.5], ["O", "4i", 0.1289, 0, 0.3252], ["O", "8j", 0.0926, 0.3454, 0.325]], "relaxed_in": "r²SCAN", "starting_structure": "a guess, made by putting other elements into another crystal's structure, and relaxing or resizing it with learned potentials"}, "values": {"stable_charges": null, "transition_levels": null, "formation_energy_with_fermi_level_at_valence_band_top_eV": null, "formation_energy_with_fermi_level_in_mid_gap_eV": null}, "ground_state": {"method": "r²SCAN", "program": "our DFT code", "energy_above_hull_meV_per_atom": 0, "magnetic_order": "none"}, "notes_on_the_results": {"notes": ["The band edges are HSE06's, by our DFT code, 0.8 eV apart. Aligned by the mean electrostatic potential, HSE06's valence-band top lies 0.64 eV below r²SCAN's, and its conduction-band bottom 0.17 eV above r²SCAN's, whose bands overlap by 0.05 eV with the supercell's settings. Since its bands meet or nearly do, r²SCAN's edges needn't be the same states as HSE06's, so whatever rests on them is rough. Unless it is said below, a deep level stays put while those edges move, so its depth changes by that edge's shift.", "The defect's levels aren't settled, since at every charge that was calculated some of the charge was in a band, and not on the defect.", "These further numbers aren't settled. A state at a charge of 0 isn't counted, since some of the charge is in a band. r²SCAN has only that state, and so no level. The formation energy in mid-gap is then 1.51 eV, under the conditions of growth that favour the defect most."]}, "run_times": {"this_property": ["Our DFT code, r²SCAN single point (12 atoms, 48 k-points): 8 s on 4 vCPUs (AMD EPYC).", "Our DFT code, HSE06 single point with band energies, 2 runs (12 atoms, 100 k-points, bands at 5 k-points): 2.2 to 2.4 min each on 16 vCPUs (AMD EPYC).", "Our DFT code, HSE06 single point (12 atoms, 100 k-points): 90 s on 16 vCPUs (AMD EPYC).", "Our DFT code, r²SCAN single point with band energies (12 atoms, 100 k-points, bands at 4 k-points): 13 s on 4 vCPUs (AMD EPYC).", "Our DFT code, r²SCAN DFPT permittivity and Born charges with their ground state (12 atoms, 45 k-points): 2.7 min on 16 vCPUs (AMD EPYC).", "Our DFT code, HSE06 DFPT permittivity and Born charges with their ground state (12 atoms, 45 k-points): 27 min on 16 vCPUs (AMD EPYC).", "Our DFT code, r²SCAN DFPT Γ-point phonons with their ground state (12 atoms, 45 k-points): 15 min on 16 vCPUs (AMD EPYC).", "pydefect, finite-size charge corrections, 3 runs: 3 s each on 4 vCPUs (AMD EPYC), summing to 9 s.", "Its runs, timed or not, include those on the perfect crystal, and any on an element, but not those behind its hull of competing phases."]}}